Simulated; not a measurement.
{"formula": "Zn2Mn(PO4)2", "space_group": "P2_1/c", "property": "effective masses", "method": {"name": "r²SCAN+U without spin–orbit coupling or phonons, as the bare bands' conductivity masses, averaged over each edge's carriers at 300 K", "program": "The DFT code and BoltzTraP2 26.3.1"}, "notes": ["A carrier's mass is the harmonic mean over directions.", "The distance to the next band is the least at one k-point, among the states within 0.1 eV of the edge.", "The moments are held in their order, which a real crystal may have lost at 300 K. Another order, even of nearly the same energy, can halve or double a heavy mass.", "These masses can depend strongly on the U, and with the same U two codes differed by a quarter in one of our tests. Real carriers in such a crystal may hop as small polarons, which are left out.", "Coordinates of k are in the reciprocal axes of the conventional cell.", "The remaining notes are on the crystal's structure and ground state.", "In our tests on oxides of divalent Mn or Ni, the gap in r²SCAN with a U was mostly too narrow, by up to 1.8 eV.", "r²SCAN+U can choose the wrong magnetic order, or give one to a crystal that really has none."], "caution": "Some of these results are doubtful; see the notes after them.", "structure": {"cell": {"a": 5.058, "b": 8.61, "c": 8.758, "beta": 120.45}, "sites": [["Zn", "4e", 0.0442, 0.134, 0.6208], ["Mn", "2a", 0, 0, 0], ["P", "4e", 0.3342, 0.6949, 0.3011], ["O", "4e", 0.1759, 0.6433, 0.7461], ["O", "4e", 0.1804, 0.5835, 0.1396], ["O", "4e", 0.2886, 0.6365, 0.45], ["O", "4e", 0.3231, 0.2038, 0.1392]], "relaxed_in": "r²SCAN+U (U = 1.7 eV on Mn)", "starting_structure": "a guess, made by putting other elements into another crystal's structure, and relaxing or resizing it with learned potentials"}, "values": {"electron_mass_mₑ": 0.48, "electron_masses_by_direction_mₑ": {"at 11° from a": 0.46, "along b": 0.47, "at 11° from the normal to the ab plane": 0.5}, "electron_density_of_states_mass_mₑ": 0.47, "effective_density_of_conduction_states_at_300_K_per_cm3": 8.1e+18, "conduction_bottom_at": "Γ", "distance_to_the_next_conduction_band_of_its_spin_eV": 1.83, "hole_mass_mₑ": 29, "hole_masses_by_direction_mₑ": {"at 2° from a": 20, "along b": 31, "at 2° from the normal to the ab plane": 49}, "hole_density_of_states_mass_mₑ": 17, "effective_density_of_valence_states_at_300_K_per_cm3": 1.7e+21, "valence_top_at": "zone-boundary point k = (0, 0, 0.5)", "distance_to_the_next_valence_band_of_its_spin_eV": 0.45}, "ground_state": {"method": "r²SCAN+U", "program": "dft", "energy_above_hull_meV_per_atom": 0, "magnetic_order": "antiferromagnetic"}, "notes_on_the_results": {"on_the_method": {"known_error": "We have no test on magnets or on bands as narrow as its holes', whose masses depend strongly on the functional and the U, and whose real carriers often hop as small polarons."}}, "run_times": {"this_property": ["r²SCAN+U single point with band energies, 5 runs (26 atoms, 120 k-points, spin-polarised): from 50 s (bands at 85 k-points) to 64 s (bands at 258 k-points) on 16 vCPUs (AMD EPYC), summing to 4.9 min.", "BoltzTraP2, band interpolation and Boltzmann transport (26 atoms, 6 bands, 558 irreducible k-points): 8 s on 4 vCPUs (AMD EPYC).", "Together these used 79 vCPU-minutes."]}}